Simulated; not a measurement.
{"formula": "La3Pt7Ga4", "space_group": "C2/m", "property": "electric field gradients and quadrupole couplings", "method": {"name": "r²SCAN", "program": "dft", "known_error": "These runs use's own PAW data, which differ from the ground state's."}, "notes": ["The gradients are for atoms at rest. Vzz is the tensor's principal value of largest size. A coupling is the size of eQVzz/h, for the isotope's tabulated quadrupole moment Q (Stone, IAEA, INDC(NDS)-0833, 2021). A site's number counts its element's sites in the structure's order.", "Spin–orbit coupling is left out, which can move the gradients at and beside Pt. In our tests it moved some heavy elements' by next to nothing, and Bi's in Bi₂Se₃ by over half."], "caution": "Some of these results are doubtful; see the notes after them.", "values": {"sites": {"La1": {"Vzz_1e21_V_per_m2": -8.15, "asymmetry": 0.17, "isotope": "139La", "quadrupole_coupling_size_MHz": 40.6, "highest_NQR_line_MHz": 8.67}, "La2": {"Vzz_1e21_V_per_m2": 4.32, "asymmetry": 0.64, "isotope": "139La", "quadrupole_coupling_size_MHz": 21.5, "highest_NQR_line_MHz": 4.42}, "Pt1": {"Vzz_1e21_V_per_m2": -23.4, "asymmetry": 0.5, "Vzz_axis": "at 48° to its shortest bond (to Ga)"}, "Pt2": {"Vzz_1e21_V_per_m2": 32.9, "asymmetry": 0.2, "Vzz_axis": "at 75° to its shortest bond (to Ga)"}, "Pt3": {"Vzz_1e21_V_per_m2": -26.7, "asymmetry": 0.51, "Vzz_axis": "towards a neighbouring Pt"}, "Pt4": {"Vzz_1e21_V_per_m2": -21.0, "asymmetry": 0.96, "Vzz_axis": "at 55° to its shortest bond (to Ga)"}, "Ga1": {"Vzz_1e21_V_per_m2": 4.98, "asymmetry": 0.52, "isotope": "69Ga", "quadrupole_coupling_size_MHz": 20.6, "highest_NQR_line_MHz": 10.8}, "Ga2": {"Vzz_1e21_V_per_m2": 6.88, "asymmetry": 0.46, "isotope": "69Ga", "quadrupole_coupling_size_MHz": 28.4, "highest_NQR_line_MHz": 14.7}}}, "structure": {"cell": {"a": 16.316, "b": 4.262, "c": 9.573, "beta": 125.78}, "sites": [["La", "2a", 0, 0, 0], ["La", "4i", 0.3284, 0, 0.318], ["Pt", "2c", 0, 0, 0.5], ["Pt", "4i", 0.1243, 0, 0.8607], ["Pt", "4i", 0.3098, 0, 0.6913], ["Pt", "4i", 0.4866, 0, 0.7156], ["Ga", "4i", 0.131, 0, 0.4028], ["Ga", "4i", 0.3204, 0, 0.9684]], "relaxed_in": "r²SCAN", "starting_structure": "a calculated one from the Alexandria database"}, "ground_state": {"method": "r²SCAN", "program": "dft", "energy_above_hull_meV_per_atom": 26, "magnetic_order": "none"}, "notes_on_the_results": {"notes": ["By Löwdin's projections in the DFT code, Pt1's d orbitals hold 9.04 electrons, and dxy + dx²−y² − (dxz + dyz)/2 − dz² is +0.06, with z along the axis of Vzz; Pt2's d orbitals hold 8.99 electrons, and dxy + dx²−y² − (dxz + dyz)/2 − dz² is −0.03, with z along the axis of Vzz; Pt3's d orbitals hold 9.00 electrons, and dxy + dx²−y² − (dxz + dyz)/2 − dz² is +0.07, with z along the axis of Vzz. These counts move charge from anions to cations, so they compare only between sites with like neighbours, and to about 0.03 electron. A positive imbalance makes Vzz more positive, but uneven p orbitals, which aren't counted, often outweigh it.", "The gradient at Pt1, Pt2, Pt3 and Pt4 is what is left of large parts that cancel.", "At La1, La2, Ga1 and Ga2, a coarser mesh of k-points may change the gradient by up to a quarter, or by 0.04 × 10²¹ V/m² where it is small.", "We haven't compared a gradient at Pt1, Pt2, Pt3 and Pt4 with measurement, so the known error doesn't cover it.", "Where the asymmetry is near 1, Vzz's sign and axis say little."]}, "run_times": {"this_property": ["r²SCAN single point with electric field gradients (14 atoms, 675 k-points): 42 s on 16 vCPUs (Intel Xeon).", "r²SCAN single point with electric field gradients on a coarser k-mesh as a check (14 atoms, 360 k-points): 1.8 min on 4 vCPUs (Intel Xeon).", "r²SCAN single point (14 atoms, 360 k-points): 27 s on 16 vCPUs (AMD EPYC).", "Together these used 25 vCPU-minutes."]}}